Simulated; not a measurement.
{"series": "The ions of RhF(CO)ₙ, in the gas", "what_changes": "the number of CO ligands, n", "about": "These values are gathered from the members' own records, and the series may have further members that aren't given here. A pair of members is compared in the methods that have both. The methods disagree on it if two put it in opposite orders, each by more than any stated margin, and it's otherwise too close to tell if one is within that margin. Signs are counted likewise. A percentage is null where the mean size is within the margin. Agreement between methods doesn't show that they're right.", "quantities": [{"quantity": "the vertical ionisation energy, in eV", "methods_and_checks": ["Single points in PySCF, in a triple-zeta basis with diffuse functions (quadruple zeta for CCSD(T)), on ωB97X-D3(BJ) structures, with a shared spin–orbit shift and, unless the value is vertical, zero-point energy. A member may never have been made. The check that follows covers only the members that are marked as within it. On 24 measured vertical ionisation energies of transition metals' compounds (d⁰ and d¹⁰ halides and oxides, metallocenes and two carbonyls), ωB97M-V is off by a mean of 0.22 eV (2.3%), which passes the limit of 5% that was set beforehand, as do its trends."], "members": [{"member": "RhF", "note": "In r²SCAN-D4, RhF slid away from the electronic state that it started in.", "ωB97M-V": 9.29, "PBE0-D3(BJ)": 9.19, "r²SCAN-D4": 9.09, "B2GP-PLYP-D3(BJ)": 9.28, "CCSD(T)": 9.23}, {"member": "RhF(CO)2", "ωB97M-V": 9.6, "PBE0-D3(BJ)": 9.63, "r²SCAN-D4": 9.64, "B2GP-PLYP-D3(BJ)": 9.89, "CCSD(T)": 9.77}, {"member": "RhF(CO)3", "ωB97M-V": 9.2, "PBE0-D3(BJ)": 9.25, "r²SCAN-D4": 9.32, "B2GP-PLYP-D3(BJ)": 9.48, "CCSD(T)": 9.33}], "agreement": {"margin": 0.05, "all methods": {"on_each_member's_sign": {"agree": 3, "disagree": 0}, "on_each_pair's_order": {"agree": 2, "disagree": 1}}, "PBE0-D3(BJ) against ωB97M-V": {"on_each_member's_sign": {"agree": 3, "disagree": 0}, "on_each_pair's_order": {"agree": 2, "disagree": 1}, "mean_difference": -0.00667, "mean_absolute_difference_as_percent_of_the_mean_size": 0.6, "mean_absolute_difference_in_changes_between_members_as_percent_of_their_mean_size": 37.5}, "r²SCAN-D4 against ωB97M-V": {"on_each_member's_sign": {"agree": 3, "disagree": 0}, "on_each_pair's_order": {"agree": 2, "disagree": 1}, "mean_difference": -0.0133, "mean_absolute_difference_as_percent_of_the_mean_size": 1.3, "mean_absolute_difference_in_changes_between_members_as_percent_of_their_mean_size": 80.0}, "B2GP-PLYP-D3(BJ) against ωB97M-V": {"on_each_member's_sign": {"agree": 3, "disagree": 0}, "on_each_pair's_order": {"agree": 2, "disagree": 1}, "mean_difference": 0.187, "mean_absolute_difference_as_percent_of_the_mean_size": 2.1, "mean_absolute_difference_in_changes_between_members_as_percent_of_their_mean_size": 75.0}, "CCSD(T) against ωB97M-V": {"on_each_member's_sign": {"agree": 3, "disagree": 0}, "on_each_pair's_order": {"agree": 2, "disagree": 1}, "mean_difference": 0.08, "mean_absolute_difference_as_percent_of_the_mean_size": 1.3, "mean_absolute_difference_in_changes_between_members_as_percent_of_their_mean_size": 57.5}}}, {"quantity": "the adiabatic ionisation energy, in eV", "methods_and_checks": ["Single points in PySCF, in a triple-zeta basis with diffuse functions (quadruple zeta for CCSD(T)), on ωB97X-D3(BJ) structures, with a shared spin–orbit shift and, unless the value is vertical, zero-point energy. A member may never have been made. Each ion has the lowest form that any start reached. Other isomers weren't searched for, and may lie lower. The check that follows covers only the members that are marked as within it. On 23 measured adiabatic ionisation energies of transition metals' compounds (small oxides, carbonyls, Cp compounds and three monofluorides), ωB97M-V is off by a mean of 0.22 eV (2.9%), which passes the limit of 5% that was set beforehand, as do its trends."], "members": [{"member": "RhF", "note": "In r²SCAN-D4, RhF slid away from the electronic state that it started in.", "ωB97M-V": 9.17, "PBE0-D3(BJ)": 9.06, "r²SCAN-D4": 9.01, "B2GP-PLYP-D3(BJ)": 9.16, "CCSD(T)": 9.11}, {"member": "RhF(CO)2", "ωB97M-V": 9.26, "PBE0-D3(BJ)": 9.44, "r²SCAN-D4": 9.58, "B2GP-PLYP-D3(BJ)": 9.73, "CCSD(T)": 9.56}, {"member": "RhF(CO)3", "ωB97M-V": 8.91, "PBE0-D3(BJ)": 9.08, "r²SCAN-D4": 9.24, "B2GP-PLYP-D3(BJ)": 9.34, "CCSD(T)": 9.16}], "agreement": {"margin": 0.05, "all methods": {"on_each_member's_sign": {"agree": 3, "disagree": 0}, "on_each_pair's_order": {"agree": 2, "disagree": 1}}, "PBE0-D3(BJ) against ωB97M-V": {"on_each_member's_sign": {"agree": 3, "disagree": 0}, "on_each_pair's_order": {"agree": 2, "disagree": 0, "too_close_to_tell": 1}, "mean_difference": 0.08, "mean_absolute_difference_as_percent_of_the_mean_size": 1.7, "mean_absolute_difference_in_changes_between_members_as_percent_of_their_mean_size": 82.9}, "r²SCAN-D4 against ωB97M-V": {"on_each_member's_sign": {"agree": 3, "disagree": 0}, "on_each_pair's_order": {"agree": 2, "disagree": 1}, "mean_difference": 0.163, "mean_absolute_difference_as_percent_of_the_mean_size": 3.0, "mean_absolute_difference_in_changes_between_members_as_percent_of_their_mean_size": 140.0}, "B2GP-PLYP-D3(BJ) against ωB97M-V": {"on_each_member's_sign": {"agree": 3, "disagree": 0}, "on_each_pair's_order": {"agree": 2, "disagree": 1}, "mean_difference": 0.297, "mean_absolute_difference_as_percent_of_the_mean_size": 3.3, "mean_absolute_difference_in_changes_between_members_as_percent_of_their_mean_size": 137.1}, "CCSD(T) against ωB97M-V": {"on_each_member's_sign": {"agree": 3, "disagree": 0}, "on_each_pair's_order": {"agree": 2, "disagree": 0, "too_close_to_tell": 1}, "mean_difference": 0.163, "mean_absolute_difference_as_percent_of_the_mean_size": 2.2, "mean_absolute_difference_in_changes_between_members_as_percent_of_their_mean_size": 102.9}}}, {"quantity": "the adiabatic electron affinity, in eV", "methods_and_checks": ["Single points in PySCF, in a triple-zeta basis with diffuse functions (quadruple zeta for CCSD(T)), on ωB97X-D3(BJ) structures, with a shared spin–orbit shift and, unless the value is vertical, zero-point energy. A member may never have been made. Each ion has the lowest form that any start reached. Other isomers weren't searched for, and may lie lower. The check that follows covers only the members that are marked as within it. On 36 measured adiabatic electron affinities of transition metals' compounds (mostly oxides and carbonyls, with only two halides), ωB97M-V is off by a mean of 0.20 eV (9.8%), which passes the limit of 12% that was set beforehand, as do its trends."], "members": [{"member": "RhF", "note": "The methods disagree on the spin of RhF⁻: the doublet is lower in ωB97M-V, by up to 0.05 eV. The relaxed RhF⁻ is taken as the quartet in every method. In r²SCAN-D4, RhF slid away from the electronic state that it started in. Its own record has more doubts.", "ωB97M-V": 1.08, "PBE0-D3(BJ)": 1.28, "r²SCAN-D4": 1.43, "B2GP-PLYP-D3(BJ)": 1.27, "CCSD(T)": 1.35}, {"member": "RhF(CO)2", "ωB97M-V": 1.87, "PBE0-D3(BJ)": 1.98, "r²SCAN-D4": 2.11, "B2GP-PLYP-D3(BJ)": 2.24, "CCSD(T)": 2.03}, {"member": "RhF(CO)3", "ωB97M-V": 1.18, "PBE0-D3(BJ)": 1.41, "r²SCAN-D4": 1.63, "B2GP-PLYP-D3(BJ)": 1.45, "CCSD(T)": 1.25}], "agreement": {"margin": 0.05, "all methods": {"on_each_member's_sign": {"agree": 3, "disagree": 0}, "on_each_pair's_order": {"agree": 2, "disagree": 1}}, "PBE0-D3(BJ) against ωB97M-V": {"on_each_member's_sign": {"agree": 3, "disagree": 0}, "on_each_pair's_order": {"agree": 3, "disagree": 0}, "mean_difference": 0.18, "mean_absolute_difference_as_percent_of_the_mean_size": 13.1, "mean_absolute_difference_in_changes_between_members_as_percent_of_their_mean_size": 15.2}, "r²SCAN-D4 against ωB97M-V": {"on_each_member's_sign": {"agree": 3, "disagree": 0}, "on_each_pair's_order": {"agree": 3, "disagree": 0}, "mean_difference": 0.347, "mean_absolute_difference_as_percent_of_the_mean_size": 25.2, "mean_absolute_difference_in_changes_between_members_as_percent_of_their_mean_size": 26.6}, "B2GP-PLYP-D3(BJ) against ωB97M-V": {"on_each_member's_sign": {"agree": 3, "disagree": 0}, "on_each_pair's_order": {"agree": 3, "disagree": 0}, "mean_difference": 0.277, "mean_absolute_difference_as_percent_of_the_mean_size": 20.1, "mean_absolute_difference_in_changes_between_members_as_percent_of_their_mean_size": 22.8}, "CCSD(T) against ωB97M-V": {"on_each_member's_sign": {"agree": 3, "disagree": 0}, "on_each_pair's_order": {"agree": 2, "disagree": 1}, "mean_difference": 0.167, "mean_absolute_difference_as_percent_of_the_mean_size": 12.1, "mean_absolute_difference_in_changes_between_members_as_percent_of_their_mean_size": 25.3}}}, {"quantity": "the peak of the total cross section for ionisation by electrons, in Å²", "methods_and_checks": ["The binary-encounter-Bethe (BEB) model, on PySCF's Hartree–Fock orbitals with its threshold moved to DFT's ionisation energy, or on G₀W₀'s levels from ωB97X-D3(BJ). Both have core potentials beyond Ne. On 1 measured peak cross section of a transition metal's compound, BEB on Hartree–Fock's levels is off by 0.30 Å² (2.0%), but that is too few to judge."], "members": [{"member": "RhF", "note": "In r²SCAN-D4, RhF slid away from the electronic state that it started in.", "BEB on Hartree–Fock's levels": 7.03, "BEB on G₀W₀'s levels": 8.26}, {"member": "RhF(CO)2", "BEB on Hartree–Fock's levels": 10.7, "BEB on G₀W₀'s levels": 12.7}, {"member": "RhF(CO)3", "BEB on Hartree–Fock's levels": 13.1, "BEB on G₀W₀'s levels": 15.8}], "agreement": {"BEB on G₀W₀'s levels against BEB on Hartree–Fock's levels": {"on_each_member's_sign": {"agree": 3, "disagree": 0}, "on_each_pair's_order": {"agree": 3, "disagree": 0}, "mean_difference": 1.98, "mean_absolute_difference_as_percent_of_the_mean_size": 19.2, "mean_absolute_difference_in_changes_between_members_as_percent_of_their_mean_size": 24.2}}}, {"quantity": "the mean static electronic polarisability, in Å³", "methods_and_checks": ["ωB97M-V without its VV10 term, in PySCF, with all electrons in x2c-TZVPPall and diffuse functions. The polarisability is the electronic part alone, from the dipole in small static fields. The check that follows covers only the members that are marked as within it. On 16 measured polarisabilities (of hydrides, halides, three metallocenes and OsO4), ωB97M-V is off by a mean of 0.31 Å³ (3.6%), which passes the limit of 6% that was set beforehand, as do its trends."], "members": [{"member": "RhF", "note": "In r²SCAN-D4, RhF slid away from the electronic state that it started in.", "ωB97M-V": 4.32}, {"member": "RhF(CO)2", "ωB97M-V": 8.95}, {"member": "RhF(CO)3", "ωB97M-V": 11.5}]}]}